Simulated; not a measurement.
{"formula": "SrPt3Al2", "space_group": "P6/mmm", "property": "phonon-limited electrical resistivity", "method": {"name": "An attempt at harmonic phonons and their coupling to the electrons by linear response in r²SCAN, without spin–orbit coupling, and then at the Boltzmann equation, whose result our own script scales to the converged plasma energy", "program": "dft", "known_error": "In our tests, several metals that have been made had an imaginary phonon in PBEsol, and of the 48 that didn't, three had one in r²SCAN."}, "notes": ["The DFT code relaxed the crystal again in r²SCAN, where its volume is the same. Linear response gave its harmonic phonons and their coupling to the electrons, on a mesh that stands for a supercell 20 Å wide. The electrons' smearing of 0.4 eV, with which the phonons were calculated, can hide a weak charge-density wave. For the sums over the Fermi surface, the phonons and their coupling were interpolated onto a much denser mesh.", "Spin–orbit coupling is left out, which may matter with Pt."], "caution": "Some of these results are doubtful; see the notes after them.", "structure": {"cell": {"a": 5.69, "c": 3.902}, "sites": [["Sr", "1a", 0, 0, 0], ["Pt", "3g", 0.5, 0, 0.5], ["Al", "2c", "1/3", "2/3", 0]], "relaxed_in": "r²SCAN", "starting_structure": "a measured one from the Crystallography Open Database"}, "values": {"resistivity_300K_microohm_cm": null}, "ground_state": {"method": "r²SCAN", "program": "dft", "energy_above_hull_meV_per_atom": 0, "magnetic_order": "none"}, "notes_on_the_results": {"notes": ["No value is given. Its phonons are real at the calculated wavevectors but come out imaginary between them, as they do in a crystal that is nearly unstable, or on a mesh that is too coarse. There were 3 runs, in which the phonons' mesh, the k-points and the Fermi surface's mesh stood for supercells of the following widths. At 11, 34 and 91 Å, some phonons came out imaginary between the calculated wavevectors, and λ was 0.26. At 16, 31 and 94 Å, some phonons came out imaginary between the calculated wavevectors. At 20, 39 and 117 Å, some phonons came out imaginary between the calculated wavevectors, and λ was 0.28. No larger mesh was tried, by our limits on a calculation's memory and time.", "The run's numbers follow all the same. They may be far off.", "By the Boltzmann equation, phonons give a perfect crystal 10.0 μΩ cm at 300 K, as the inverse of its mean conductivity. It is 24.6 in the plane of a and b, and 4.58 along c.", "Carriers, in r²SCAN: a plasma energy of 5.75 eV, 0.25 states per eV per atom at the Fermi level, and a root mean square speed of 0.97 × 10⁶ m/s. The plasma energy is a root mean square over directions. It is 3.39 in the plane of a and b, and 8.72 along c.", "Scattering: λ = 0.28, and λ_tr = 0.32 with each collision counted by how much it turns the current. Half of λ_tr comes from phonons under 9.6 meV. The lifetime, by Drude's formula, is 14.8 fs.", "In μΩ cm, the resistivity is 1207 λ_tr over the square of the plasma energy in eV, times 0.97 for how fully 300 K excites the phonons, and times 0.89 for the rest: the current favours the states that scatter least, and the bands change within kT of the Fermi level. With only the temperature and the phonons' excitation changed, as in Ziman's formula, it rises by 0.355% per K at 300 K, and falls to 1.9 μΩ cm at 77 K, where that formula errs high. Half of the resistivity at 77 K comes from phonons under 8.3 meV.", "The mean free path, weighted by the current, is 16.7 nm. A square wire 8 nm wide along c, the best of three directions at right angles, would have 8.06 μΩ cm, if its walls scatter every electron diffusely. Wires in other directions may differ: in our two tests on cubic metals, they gave up to 7% more in NiAl, and about twice as much in ReO₃.", "By Drude's formula, the resistivity is scaled from the plasma energy on the Fermi surface's mesh to the converged one. The mean free path isn't scaled, and its change with the mesh isn't given. With an eighth of the points on the mesh for the Fermi surface, the resistivity comes out 3% lower, and changes by up to 3% along single directions, and the wire's differs by 6%. The density of states on the mesh for the Fermi surface is 3% below the converged one, so λ is probably about as much too low. The figure that is given for the states at the Fermi level is the converged one, and not the mesh's. These numbers are from the run at 20, 39 and 117 Å. At q = (0.5, 0, 0.5) in the reciprocal axes of the cell that is given, where a distortion would double the primitive cell, the phonons are merely interpolated, so an instability there could be missed. The usual correction of the interpolated phonons, from the Fermi surface's mesh, couldn't be had, so they are interpolated plainly, which can put λ a fifth or more off."]}, "run_times": {"this_property": ["r²SCAN single point, 2 runs (6 atoms): 7 s (96 k-points) and 14 s (1,053 k-points) on 4 vCPUs (AMD EPYC).", "r²SCAN relaxation (6 atoms, 490 k-points, 5 steps): 15 s on 4 vCPUs (AMD EPYC).", "r²SCAN relaxation (6 atoms, 1,053 k-points, 4 steps): 7 s on 16 vCPUs (AMD EPYC).", "r²SCAN DFPT electron–phonon coupling with its ground state, Boltzmann resistivity and Eliashberg equations (6 atoms, 324 k-points, 12-point q-mesh, 6,144-point fine k- and q-mesh): 25 min on 16 vCPUs (AMD EPYC).", "r²SCAN DFPT electron–phonon coupling with its ground state, Boltzmann resistivity and Eliashberg equations (6 atoms, 640 k-points, 80-point q-mesh, 17,280-point fine k- and q-mesh): 59 min on 60 vCPUs (AMD EPYC).", "r²SCAN DFPT electron–phonon coupling with its ground state, Boltzmann resistivity and Eliashberg equations, stopped early after an imaginary phonon (6 atoms, 288 k-points, 36-point q-mesh): 14 min on 60 vCPUs (AMD EPYC).", "Together these used 80 vCPU-hours."]}}